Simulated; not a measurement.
{"formula": "La3Ru", "space_group": "Cmcm", "property": "relaxed structure and formation energy", "method": {"name": "r²SCAN", "program": "dft", "known_error": "On alloys and other crystals with few anions or none in our tests, it missed measured formation enthalpies by 0.05 eV per atom and volumes by 1.5% on average. Its competing phases and elements may have used any of our builds. Put on one zero, their energies agreed within 0.13 meV per atom in nine of ten, but about one magnetic run in fifty ended in another state."}, "notes": ["The hull is built from a list of measured and predicted phases of these elements, in the same method. Most of those were relaxed by a learned potential and then loosely by DFT, which in a few left the potential's cell as it was.", "In our tests the cohesive energies of 22 transition metals missed by 0.4 eV per atom on average, and a compound carries its elements' errors in proportion.", "The states at the Fermi level are averaged over about 0.1 eV.", "A label such as La1 counts that element's sites, in the structure's order.", "The formation energy is relative to double hcp La and hcp Ru."], "structure": {"cell": {"a": 4.004, "b": 12.7, "c": 9.952}, "sites": [["La", "4c", 0, 0.0904, 0.25], ["La", "8f", 0, 0.3542, 0.0776], ["Ru", "4c", 0, 0.7369, 0.25]], "relaxed_in": "r²SCAN", "before_relaxation": {"source": "a calculated one from the Alexandria database", "space_group": "Cmcm", "cell": {"a": 3.972, "b": 12.428, "c": 10.022}, "sites": [["La", "4c", 0, 0.09, 0.25], ["La", "8f", 0, 0.3571, 0.0716], ["Ru", "4c", 0, 0.7558, 0.25]]}}, "values": {"formation_energy_eV_per_atom": -0.208, "energy_above_hull_meV_per_atom": 65, "cohesive_energy_eV_per_atom": 4.73, "band_gap_eV": 0.0, "states_at_fermi_level_per_eV_per_atom": 1.18, "unenhanced_sommerfeld_coefficient_mJ_per_K2_per_mol_of_atoms": 2.78, "density_g_per_cm3": 6.8, "volume_Å3_per_atom": 31.63, "magnetic_order": "none", "dimensions_of_bonding": 3, "is_polar": false, "nearest_neighbours_Å": {"La–Ru": 2.73}, "neighbours": {"La1": "2 Ru at 2.73 Å (94° apart) and 12 La at 3.76 to 4.00 Å", "La2": "3 Ru (2 at 3.03 and 1 at 3.46 Å, the nearest two 83° apart) and 11 La at 3.43 to 4.01 Å", "Ru": "8 La (2 at 2.73, 4 at 3.03 and 2 at 3.46 Å)"}, "lowest_mixture_of_other_formulas": [{"formula": "La4Ru", "space_group": "I4_1/amd", "share_of_atoms": 0.625, "formation_energy_eV_per_atom": -0.244, "structure_is_from": "Alexandria"}, {"formula": "La2Ru", "space_group": "Pnma", "share_of_atoms": 0.375, "formation_energy_eV_per_atom": -0.319, "structure_is_from": "OQMD"}], "energy_above_that_mixture_meV_per_atom": 65}, "notes_on_the_results": {"notes": ["DFT reaches this structure both by itself and after a learned potential has taken the relaxation's first steps. No distortion of lower symmetry was looked for, except any that an order of spins or orbitals brings, so the crystal may be unstable against one.", "Another structure of this formula, one from the Materials Project in space group Pnma, lies 39 meV per atom below the crystal. That structure has a formation energy of −0.247 eV per atom and 31.2 Å³ per atom, and is listed with 16 atoms in its primitive cell. On its own mesh of k-points, that structure's gap is zero in r²SCAN. The Materials Project or the COD lists a sample in that space group.", "No lower state came from starting with parallel or opposed spins. The first, coarse run had moments, which died in the relaxation."]}, "run_times": {"relaxation_and_ground_state": ["The learned potential PET-MAD, first guess at the structure, which DFT may not use (8 atoms): 11 s on 4 vCPUs (Intel Xeon).", "r²SCAN single point, 14 runs (8 atoms): from 15 s (144 k-points, light settings) to 90 s (144 k-points, spin-polarised, light settings) on 4 vCPUs (Intel Xeon), summing to 14 min.", "r²SCAN single point, 4 runs (spin-polarised, light settings): from 11 s (8 atoms, 144 k-points) to 43 s (16 atoms, 72 k-points) on 16 vCPUs, summing to 92 s.", "r²SCAN relaxation, 2 runs (8 atoms, 162 k-points, spin-polarised, 6 steps): 44 to 88 s each on 16 vCPUs.", "r²SCAN relaxation (8 atoms, 80 k-points, 7 steps): 31 s on 4 vCPUs (Intel Xeon).", "r²SCAN single point with band energies (8 atoms, 180 k-points, bands at 168 k-points): 16 s on 16 vCPUs (Intel Xeon).", "Together these used 2.0 vCPU-hours."]}}